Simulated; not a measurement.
{"formula": "Ca5Ge2Si", "space_group": "I4/mcm", "property": "optical response and colour of a metal", "method": {"name": "r²SCAN", "program": "dft", "known_error": "In our tests on 21 metals, its reflectance near 633 nm missed the measured one by 4 percentage points in the median, but by 19 to 28 in copper, TiN and AuAl₂, and in an earlier test by 38 in VN."}, "notes": ["The spectrum is that of independent particles, without local fields or spin–orbit coupling. The free electrons' damping isn't calculated, but taken as 0.1 eV. The transitions between bands are smeared by 0.1 eV, and their lifetimes, which would smooth peaks and dips, are left out.", "A reflectance is a flat surface's at normal incidence, and the colour is that of its mirror reflection in daylight. They and ε are means over polarisations. The film is free-standing and has that mean ε, and the sunlight is AM1.5G. The sphere is far smaller than the wavelength, and a value for a range is a mean over photon energy."], "caution": "Some of these results are doubtful; see the notes after them.", "values": {"unscreened_plasma_energy_of_free_electrons_eV": null, "polarisation_of_plasmon_and_onset": "none, as they are those of the mean ε", "lowest_plasmon_eV": null, "interband_onset_eV": null, "reflectance_percent": {"450 nm": 52, "550 nm": 50, "633 nm": 40, "650 nm": 40}, "permittivity_at_633_nm": {"ε1": 15, "ε2": 10}, "interband_ε2": {"0.5 eV": 3.9, "0.75 eV": 3.6, "1 eV": 6.3, "1.25 eV": 7.3, "1.5 eV": 8.8, "2 eV": 11, "3 eV": 13, "5 eV": 5.8}, "colour_CIELAB": {"L*": 76, "a*": -8, "b*": -3, "C*": 8}, "sunlight_absorbed_by_an_opaque_piece_percent": 57, "daylight_through_a_10_nm_film_percent": 22, "width_of_hyperbolic_range_eV": 0.0, "absorption_of_a_small_sphere_in_water_um2_per_um3": {"400 to 700 nm": 13, "700 to 1350 nm": 2.8}, "mean_interband_ε2_from_800_to_2500_nm": 5.9}, "structure": {"cell": {"a": 7.688, "c": 14.752}, "sites": [["Ca", "4c", 0, 0, 0], ["Ca", "16l", 0.1797, 0.6797, 0.1394], ["Ge", "8h", 0.3827, 0.8827, 0], ["Si", "4a", 0, 0, 0.25]], "relaxed_in": "r²SCAN", "starting_structure": "a calculated one from the Alexandria database"}, "ground_state": {"method": "r²SCAN", "program": "dft", "energy_above_hull_meV_per_atom": 33, "magnetic_order": "none"}, "notes_on_the_results": {"notes": ["In this method it is a semimetal, whose few free carriers depend on how the Fermi level is smeared. Their plasma energy comes out about 0.9 eV (0.9 across c and 0.8 along c), which is too rough to count as a value, and the plasmon gets none either.", "Up to 8 eV, the mean ε₂ of the transitions between bands has a local peak of 27 at 2.4 eV. It is already over 1 at 0.3 eV, the lowest energy that is looked at, so no onset is given.", "At 633 nm, depending on the polarisation, it reflects 39% across c and 42% along c, a contrast of 3 points.", "The absorption of a small sphere of it in water has no strong, clear peak between 0.5 and 5 eV, but rises to 74 μm² per μm³ by 5 eV. The sphere's plasmon needs ε₁ near −3.5 and a small ε₂.", "From 4.64 eV to 4.89 eV, ε₁ is negative for one polarisation and positive for another, and that is the widest of several such stretches. But to count as hyperbolic it has to be larger in size than ε₂ in both, and no such range is 0.05 eV wide. Within that stretch it comes nearest at 4.80 eV, where ε is −0.52 + 6.6i across c and 0.46 + 5.3i along c."]}, "run_times": {"this_property": ["r²SCAN single point with independent-particle optics (16 atoms, 147 k-points, 252 bands, k·p interpolation between the k-points): 2.4 min on 4 vCPUs (Intel Xeon)."]}}